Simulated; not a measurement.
{"formula": "BiMnAlO5", "space_group": "Pbam", "property": "electric field gradients and quadrupole couplings", "method": {"name": "r²SCAN+U (U = 1.7 eV on Mn)", "program": "dft", "known_error": "In our tests on 74 crystals, none a known magnet or with a U, 83 quadrupole couplings lay typically 10% from the measured ones, but small ones can be far off, and in four salts with nearly degenerate d orbitals Fe's Mössbauer splittings were mostly 1.6 to 3 times too large."}, "notes": ["The gradients are for atoms at rest. Vzz is the tensor's principal value of largest size. A coupling is the size of eQVzz/h, for the isotope's tabulated quadrupole moment Q (Stone, IAEA, INDC(NDS)-0833, 2021, and for Bi arXiv:2503.19488). A site's number counts its element's sites in the structure's order. The gradients are calculated with harder PAW data than usual, which can change the gradients at elements other than Bi by about a tenth.", "Spin–orbit coupling is left out, which can move the gradients at and beside Bi. In our tests it moved some heavy elements' by next to nothing, and Bi's in Bi₂Se₃ by over half.", "The gradients are those of the magnetic state, whose order, uneven filling of the orbitals or slight distortion can give a site a gradient or an asymmetry that the structure's symmetry forbids. Where it makes a site's atoms differ, the largest is given. An NQR line leaves out the hyperfine field of that order, which would split it.", "The remaining notes are on the crystal's structure and ground state.", "In our tests on oxides, the gap in r²SCAN with a U missed measured ones by 0.5 eV on average, and was about as often too wide as too narrow.", "r²SCAN+U can choose the wrong magnetic order, or give one to a crystal that really has none."], "caution": "Some of these results are doubtful; see the notes after them.", "values": {"sites": {"Bi": {"Vzz_1e21_V_per_m2": -5.53, "asymmetry": 0.69, "Vzz_axis": "at 23° to its shortest bond (to O)", "isotope": "209Bi", "quadrupole_coupling_size_MHz": 56.4, "highest_NQR_line_MHz": 9.03}, "Mn": {"Vzz_1e21_V_per_m2": -2.91, "asymmetry": 0.2, "isotope": "55Mn", "quadrupole_coupling_size_MHz": 23.2, "highest_NQR_line_MHz": 6.91}, "Al": {"Vzz_1e21_V_per_m2": 2.28, "asymmetry": 0.22, "isotope": "27Al", "quadrupole_coupling_size_MHz": 8.08, "highest_NQR_line_MHz": 2.4}, "O1": {"Vzz_1e21_V_per_m2": -1.69, "asymmetry": 0.11, "isotope": "17O", "quadrupole_coupling_size_MHz": 1.05, "highest_NQR_line_MHz": 0.314}, "O2": {"Vzz_1e21_V_per_m2": 3.73, "asymmetry": 0.93, "isotope": "17O", "quadrupole_coupling_size_MHz": 2.31, "highest_NQR_line_MHz": 0.618}, "O3": {"Vzz_1e21_V_per_m2": -9.98, "asymmetry": 0.06, "isotope": "17O", "quadrupole_coupling_size_MHz": 6.18, "highest_NQR_line_MHz": 1.85}, "O4": {"Vzz_1e21_V_per_m2": 5.4, "asymmetry": 0.7, "isotope": "17O", "quadrupole_coupling_size_MHz": 3.34, "highest_NQR_line_MHz": 0.93}}}, "structure": {"cell": {"a": 7.405, "b": 8.473, "c": 5.67}, "sites": [["Bi", "4g", 0.1413, 0.3341, 0], ["Mn", "4e", 0, 0, 0.2583], ["Al", "4h", 0.1103, 0.6418, 0.5], ["O", "4f", 0, 0.5, 0.2891], ["O", "4g", 0.1551, 0.0523, 0], ["O", "4h", 0.1583, 0.0703, 0.5], ["O", "8i", 0.1034, 0.7938, 0.2604]], "relaxed_in": "r²SCAN+U (U = 1.7 eV on Mn)", "starting_structure": "a calculated one from the Materials Project"}, "ground_state": {"method": "r²SCAN+U", "program": "dft", "energy_above_hull_meV_per_atom": 15, "magnetic_order": "antiferromagnetic"}, "notes_on_the_results": {"notes": ["By Löwdin's projections, Bi's p orbital along the axis of Vzz holds 0.51 electrons, and the two across it 0.50 each on average. These counts move charge from anions to cations, so they compare only between sites with like neighbours, and to about 0.03 electron. In our tests an imbalance of under 0.2 electron followed the gradient poorly.", "Where the asymmetry is near 1, Vzz's sign and axis say little."]}, "run_times": {"this_property": ["r²SCAN+U single point with electric field gradients (64 atoms, 64 k-points, spin-polarised, 800 eV cutoff): 5.4 min on 16 vCPUs (AMD EPYC).", "r²SCAN+U single point (64 atoms, 64 k-points, spin-polarised): 1.9 min on 16 vCPUs (AMD EPYC).", "Together these used 1.9 vCPU-hours."]}}